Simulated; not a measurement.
{"formula": "La2AgAlTe5", "space_group": "Cmc2_1", "property": "effective masses", "method": {"name": "r²SCAN+rVV10 without spin–orbit coupling or phonons, as the bare bands' conductivity masses, averaged over each edge's carriers at 300 K", "program": "The DFT code and BoltzTraP2 26.3.1", "known_error": "In our tests against HSE06 with spin–orbit coupling, r²SCAN's mean masses were 8% off for the electrons of 12 semiconductors and 13% off for the holes of nine, which were mostly too light."}, "notes": ["A carrier's mass is the harmonic mean over directions.", "The distance to the next band is the least at one k-point, among the states within 0.1 eV of the edge.", "Spin–orbit coupling on its heavy atoms can change the masses markedly.", "Coordinates of k are in the reciprocal axes of the conventional cell.", "The remaining notes are on the crystal's structure and ground state.", "r²SCAN+rVV10 puts Cu's and Ag's filled d levels too high, so such a compound's gap is typically 0.6 to 1.1 eV too narrow, and can close."], "values": {"electron_mass_mₑ": 0.7, "electron_masses_by_direction_mₑ": {"along a": 0.29, "along c": 1.6, "along b": 6.3}, "electron_density_of_states_mass_mₑ": 2.0, "effective_density_of_conduction_states_at_300_K_per_cm3": 6.8e+19, "conduction_bottom_at": "near k = (0, 1, 0.22)", "distance_to_the_next_conduction_band_eV": 0.0, "hole_mass_mₑ": 0.96, "hole_masses_by_direction_mₑ": {"along c": 0.64, "along a": 0.91, "along b": 2.2}, "hole_density_of_states_mass_mₑ": 1.5, "effective_density_of_valence_states_at_300_K_per_cm3": 4.6e+19, "valence_top_at": "near k = (0.19, 1, 0)", "distance_to_the_next_valence_band_eV": 0.09}, "structure": {"cell": {"a": 4.345, "b": 19.621, "c": 12.814}, "sites": [["Ag", "4a", 0, 0.2221, 0], ["La", "4a", 0, 0.1191, 0.3404], ["La", "4a", 0, 0.1281, 0.7236], ["Al", "4a", 0, 0.4265, 0.5692], ["Te", "4a", 0, 0.0421, 0.9596], ["Te", "4a", 0, 0.2894, 0.3537], ["Te", "4a", 0, 0.3118, 0.6702], ["Te", "4a", 0, 0.3634, 0.0286], ["Te", "4a", 0, 0.4971, 0.7432]], "relaxed_in": "r²SCAN+rVV10", "starting_structure": "a calculated one from the Alexandria database"}, "ground_state": {"method": "r²SCAN+rVV10", "program": "dft", "energy_above_hull_meV_per_atom": 40, "magnetic_order": "none"}, "run_times": {"this_property": ["r²SCAN+rVV10 single point with band energies, 6 runs (18 atoms, 20 k-points): from 19 s (bands at 28 k-points) to 2.0 min (bands at 320 k-points) on 16 vCPUs (AMD EPYC), summing to 7.9 min.", "r²SCAN+rVV10 single point with band energies (18 atoms, 20 k-points, bands at 2 k-points): 26 s on 4 vCPUs (Intel Xeon).", "BoltzTraP2, band interpolation and Boltzmann transport (18 atoms, 8 bands, 487 irreducible k-points): 12 s on 4 vCPUs (AMD EPYC).", "Together these used 2.2 vCPU-hours."]}}